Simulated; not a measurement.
{"material": "amorphous Si₇₆Zr₁₅Al₉ oxide", "nominal_atomic_percent": {"Al": 3.05, "O": 66.16, "Si": 25.72, "Zr": 5.08}, "how_its_cells_were_made": "The learned potential PET-MAD-S 1.6 cooled 6 melts of about 100 atoms (starting temperature 4000 to 4500 K) at 88 to 99 K/ps, with its pressure corrected to DFT's, to 45% of their starting temperature, and then to 300 K in a few ps. VASP, in r²SCAN+rVV10 without spin, then relaxed each glass's atoms and volume at 0 K. Springs kept the hot anions from pairing. So fast a quench leaves more disorder than a real glass has, and the composition may really crystallise or unmix.", "cell": "Number 4 of 6. One cell's values scatter about the glass's.", "atoms_in_the_cell": {"Al": 2, "O": 65, "Si": 26, "Zr": 5}, "structure": {"method": "A learned potential's quench, last relaxed in r²SCAN+rVV10 by our DFT code.", "cubic_cell_side_angstrom": 10.988, "positions_angstrom": {"Al": [[6.55, 6.23, 10.32], [8.76, 1.19, 5.61]], "O": [[5.94, 7.54, 0.48], [2.16, 9.21, 0.96], [7.27, 9.23, 2.05], [5.94, 10.15, 10.85], [3.11, 7.93, 6.95], [9.34, 10.75, 4.71], [2.49, 10.86, 3.02], [7.22, 7.34, 6.37], [9.73, 8.24, 4.19], [2.98, 10.39, 8.12], [6.3, 3.42, 1.14], [7.71, 5.94, 3.99], [9.97, 2.3, 6.07], [3.49, 1.94, 7.65], [7.47, 6.84, 9.0], [10.23, 2.18, 8.69], [10.2, 10.58, 8.8], [3.66, 3.55, 2.01], [3.29, 5.26, 7.13], [9.47, 8.95, 6.76], [6.82, 9.28, 8.16], [8.07, 5.81, 0.24], [5.49, 4.89, 10.32], [4.03, 0.23, 1.08], [1.25, 5.94, 8.5], [5.78, 3.2, 8.54], [10.44, 8.52, 1.53], [2.96, 0.16, 5.64], [9.73, 1.27, 10.97], [1.08, 1.08, 7.19], [5.21, 7.05, 8.02], [10.24, 8.04, 9.23], [5.63, 0.59, 7.91], [9.79, 3.68, 0.68], [8.16, 8.74, 10.72], [7.43, 9.23, 4.72], [1.3, 4.02, 10.39], [9.56, 6.33, 2.26], [4.79, 6.57, 5.42], [5.66, 3.42, 3.67], [1.56, 0.73, 0.54], [3.47, 7.01, 0.89], [0.84, 7.01, 3.41], [10.32, 5.01, 4.27], [8.0, 0.33, 6.87], [5.48, 2.53, 6.09], [1.1, 5.97, 5.89], [4.88, 0.87, 4.02], [6.58, 0.89, 1.7], [2.7, 2.27, 4.12], [7.87, 0.58, 9.35], [9.03, 0.93, 2.45], [7.8, 3.45, 10.15], [2.67, 8.23, 9.57], [1.05, 6.75, 0.0], [5.3, 5.6, 2.21], [7.33, 1.52, 4.52], [1.07, 2.95, 2.14], [10.1, 5.43, 9.9], [8.49, 3.75, 2.83], [5.45, 1.84, 10.51], [0.92, 9.0, 7.56], [5.09, 8.01, 2.98], [0.98, 3.69, 7.22], [2.02, 4.74, 3.78]], "Si": [[8.98, 5.19, 3.35], [5.23, 3.98, 2.22], [4.84, 7.07, 1.74], [2.36, 3.39, 2.99], [5.81, 2.12, 4.59], [7.07, 10.88, 8.07], [1.67, 5.15, 7.15], [0.82, 5.67, 4.33], [5.11, 2.09, 7.61], [10.41, 9.14, 8.08], [10.43, 7.63, 2.87], [0.06, 2.34, 7.25], [2.52, 10.74, 1.38], [9.01, 9.23, 5.25], [2.44, 8.86, 8.08], [2.63, 0.65, 7.15], [3.24, 0.75, 4.17], [9.46, 0.88, 9.42], [6.73, 7.67, 7.85], [8.92, 4.56, 10.64], [6.83, 9.0, 0.54], [4.12, 6.66, 6.87], [0.78, 5.46, 9.95], [6.06, 3.37, 10.18], [2.33, 7.85, 0.11], [5.48, 0.59, 0.53]], "Zr": [[8.24, 2.37, 1.44], [6.4, 7.3, 4.54], [9.62, 7.48, 10.98], [0.53, 2.41, 0.36], [7.65, 10.79, 3.2]]}}, "density": {"method": "The volume that VASP's r²SCAN+rVV10 gave after the learned potential's quench.", "known_error": "It was 4% from the measured density (root mean square) in 45 oxide glasses and dense films.", "g_per_cm3": 2.85}, "thermal_conductivity": {"method": "Calculated by the harmonic theory of Allen and Feldman, in r²SCAN+rVV10 without spin, by our plane-wave PAW DFT code. That relaxed the cell's atoms again at its volume, to 0.003 eV/Å, and found its force constants by perturbation theory, at 500 eV and Γ. They were interpolated to 4×4×4 wavevectors, with the long-ranged forces of the Born charges. A mode's diffusivity sums its couplings to the others by the heat flux, and we gave that sum's delta function a Gaussian's standard deviation of 1.5 meV, which is four spacings of the lower half of the modes. The modes have Bose–Einstein statistics, and the structure is frozen at every temperature. Anharmonicity, the long free paths of sound waves, any electrons' heat and a film's interfaces are left out.", "known_error": "It usually reads low, and it failed its check on films. For about 55 bulk oxide glasses at room temperature, it gave a median 0.8 of the measured value, and 0.65 to 1.1 for eight in ten. About a quarter of those were measured as diffusivities, which we multiplied by our own heat capacities. For 19 oxide and nitride films the median was 0.8 too, but that range was 0.5 to 1.6, and it predicted the changes between one laboratory's films no better than assuming none. In–Zn and In–Ga–Zn oxides read 0.45 to 0.75, and no oxide of Hf or Zr could be checked. Other temperatures are nearly unchecked, and the cold values can be much lower still, as Si₃N₄'s was at 100 K.", "at_300_k_w_per_m_k": 0.842, "along_x_y_and_z_at_300_k_w_per_m_k": [0.854, 0.873, 0.799], "by_temperature_w_per_m_k": {"100 K": 0.414, "150 K": 0.578, "200 K": 0.693, "250 K": 0.778, "300 K": 0.842, "400 K": 0.932, "500 K": 0.989, "600 K": 1.03}}, "dielectric_response": {"method": "Perturbation theory in r²SCAN+rVV10 by our DFT code, on a shifted 2×2×2 mesh, with the ions' part from the harmonic modes at Γ. One soft mode can dominate that part in a cell.", "known_error": "These weren't themselves checked against measurements. In 356 oxide cells both constants were a median 2% above those of a method in VASP, whose static constant erred by about 25% against measured oxides. That one was 1.6 to 1.8 times too high for five of nine films with much La or Zr, and only 0.4 to 0.6 of the four highest measured constants, those of Nb₂O₅, SrTa₂O₆, LaLuO₃ and a bismuth borate.", "electronic_dielectric_constant": 2.57, "static_dielectric_constant": 5.75, "mean_born_charges_e": {"Al": 2.66, "O": -1.77, "Si": 3.39, "Zr": 4.38}}, "run_times": ["r²SCAN+rVV10 relaxation, perturbation theory with a field and Allen–Feldman sums in our DFT code (98 atoms): 388 s on 16 vCPUs (AMD EPYC)."]}